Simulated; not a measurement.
{"title": "InCH₃(g) → InCH₃*, on InN(000-1)-2×2 with In adatoms", "sort": "adsorption of a growth species", "process": "epitaxy on InN from the vapour, or its doping, pretreatment or contamination", "equation": "InCH₃(g) → InCH₃*", "surface": "InN(000-1)-2×2 with In adatoms: the face that ends in N, with one adatom over a hollow and one rest atom in each 2×2 unit. It is clean. In the equation, * marks a group on the surface.", "molecules": ["monomethylindium"], "series": [{"series": "adsorption of a growth species, as the crystal changes (reaction: InCH₃(g) → InCH₃*; face: (000-1)-2×2 with metal adatoms; cover: none)", "what_changes": "the crystal", "here": "InN"}, {"series": "adsorption of a growth species, as the reaction changes (crystal: InN; face: (000-1)-2×2 with metal adatoms; cover: none)", "what_changes": "the reaction", "here": "InCH₃(g) → InCH₃*"}, {"series": "adsorption of a growth species, as the face changes (reaction: InCH₃(g) → InCH₃*; crystal: InN; cover: none)", "what_changes": "the face", "here": "(000-1)-2×2 with metal adatoms"}], "method": {"slab": "The slab has 8 atomic layers, and was built at the bulk's r²SCAN+rVV10 lattice constants. Its lowest two layers are held, as is the underside's ending of H on three dangling bonds in four and NH₃ on the fourth. The top's reconstruction and cover were chosen, and weren't tested against others. For this record DFT relaxed all but the 45 held atoms of the slab's 120 (In₅₁N₅₁H₁₈), in a periodic cell of 12.25 by 12.25 Å at 120° (1.30 nm²) that is 27.5 Å high.", "dft": "Plane-wave PAW DFT in our DFT code, with a cutoff of 510 eV (around which the plane waves fade out), a 2×2 mesh of k-points shifted from Γ by 0.5 and 0.5 of a step, Gaussian smearing of 0.02 eV and a dipole correction. Each gas is one molecule in a box, at the same cutoff. Structures were converged on r²SCAN+rVV10's own forces, to 0.03 eV/Å unless a doubt says otherwise, by our optimiser, in which a learned potential only chooses the next point. Each energy is then a single point with a search for lower electronic states, magnetic ones included. The values in HSE06-D3(BJ), rev-vdW-DF2 and RPBE are such single points on r²SCAN+rVV10's structures, and not those methods' own minima or saddles. RPBE has no dispersion term, so can put a state that dispersion binds, as it does a large adsorbed molecule, far too high.", "search": "Where a state's sites or forms were searched, that was done with the potential PET-MAD (PET-MAD-S 1.6, learned from r²SCAN without spin), with D3(BJ) added. DFT relaxed the lowest few, and its lowest is given, passing over any that were seen to have split or swapped atoms. A lower form may exist. The potential also began with the molecule inside the surface's bonds, and from the forms that like molecules took on like faces."}, "known_errors": ["This sort of step hasn't been checked against measurements. Where 17 of our saddles' energies from the gas were set against experiments, mostly for small molecules on silicon and metals, r²SCAN+rVV10 was off by 0.38 eV on average (70% of their mean size), and too low in 16. On the same structures the error was 0.30 eV (55%) in rev-vdW-DF2, 0.28 eV (51%) in RPBE.", "On our structures, mostly of non-metals, VASP's single points repeated 133 of r²SCAN+rVV10's barriers to 0.008 eV on average (1% of their mean size), and 159 reaction energies to 0.012 eV (1%). A finer k-mesh moved such values by under 0.01 eV on average (under 1%), and by 0.17 eV at most.", "Energies are electronic ones, extrapolated to no smearing, with no zero-point, thermal or entropy terms and no spin–orbit coupling. They hold for this slab and coverage, and the slab's size wasn't varied for this case."], "doubts": ["Some of these results are doubtful; see the notes after them."], "values": [{"quantity": "adsorption energy", "definition": "The energy with the molecule in the lowest place that was found, less that of the surface and the molecule apart, so it's negative where it binds. No path from the gas was calculated. Forms in which its metal takes a lattice atom's site, or its ligand passes to the surface, can lie lower, and were passed over.", "eV": {"r²SCAN+rVV10": -3.67, "HSE06-D3(BJ)": -3.8, "rev-vdW-DF2": -3.27, "RPBE": -2.69}, "agreement": "The slab's 3 methods with dispersion agree on the sign, and span 0.53 eV, or 14% of r²SCAN+rVV10's value. RPBE, without dispersion, has the same sign as r²SCAN+rVV10."}], "states": {"about": "All of these are r²SCAN+rVV10's, unless a key names another method. An atom's number is its place in the cell, and a bonded neighbour is any atom within about 1.3 times the sum of the covalent radii, which at a saddle can be a mere contact. Atoms' moments are Hirshfeld's. A slab's gap and edges are those of the whole thin slab at its k-points, surface states and underside included, so they aren't the material's own. Those points omit Γ, so they can overstate even the slab's gap, and serve only to compare states. Where a molecule has no bound empty level, its LUMO is a state of its box. The dipole is the whole cell's, and is positive where its positive end is on top.", "each": [{"state": "the surface", "formula": "In₅₁N₅₁H₁₈", "forms_relaxed_by_dft": 1, "gap_eV": {"r²SCAN+rVV10": 0.56, "HSE06-D3(BJ)": 0.95}, "band_edges_from_the_vacuum_eV": {"r²SCAN+rVV10": {"highest_filled": -4.68, "lowest_empty": -4.12}, "HSE06-D3(BJ)": {"highest_filled": -4.73, "lowest_empty": -3.78}}, "dipole_e_Å": 0.0}, {"state": "InCH₃ in the gas", "formula": "InCH₃", "bonded_neighbours_Å": {"In1": "C2 2.23", "C2": "H4 1.09, H5 1.09, H3 1.09, In1 2.23"}, "bader_charges_e": {"In1": 0.51, "C2": -0.44}, "homo_lumo_gap_eV": {"r²SCAN+rVV10": 2.76, "HSE06-D3(BJ)": 3.22}}, {"state": "InCH₃ on the surface", "formula": "In₅₂CH₂₁N₅₁", "forms_relaxed_by_dft": 7, "bonded_neighbours_Å": {"In121": "C122 2.14, N1 2.27, N11 2.30, N3 2.32", "C122": "H125 1.09, H124 1.09, H123 1.09, In121 2.14"}, "bader_charges_e": {"In121": 1.42, "C122": -0.35}, "moments_muB": {"cell": 0.0, "In120": -0.11}, "gap_eV": {"r²SCAN+rVV10": 0.33, "HSE06-D3(BJ)": 0.66}, "band_edges_from_the_vacuum_eV": {"r²SCAN+rVV10": {"highest_filled": -4.54, "lowest_empty": -4.21}, "HSE06-D3(BJ)": {"highest_filled": -4.63, "lowest_empty": -3.96}}, "dipole_e_Å": -0.09, "positions_Å": "N1 3.83 0.01 17.79; N3 1.15 1.56 17.68; N11 1.08 -1.53 17.74; In121 2.03 0.00 19.17; C122 1.84 0.06 21.30; H123 1.04 0.75 21.57; H124 1.60 -0.94 21.66; H125 2.78 0.39 21.74"}]}, "notes_on_the_results": {"doubts": ["With the molecule on it, the slab's own N1–In120 and N11–In120 parted, so the adsorption energy includes that opening.", "The single point of the state “InCH₃ on the surface” has a force of 0.10 eV/Å, where the run that made its structure had 0.01. That run had no spin, and the single point has moments."]}, "run_times": ["relaxations with the learned potential PET-MAD and D3(BJ), 4 runs (125 atoms): 95 to 175 s each on 8 vCPUs (AMD EPYC, Intel Xeon).", "r²SCAN+rVV10 relaxation in our DFT code, with the learned potential PET-MAD choosing the steps, 8 runs (120 to 125 atoms): 96 to 829 s each on 16 vCPUs (AMD EPYC, Intel Xeon).", "r²SCAN+rVV10 single point in our DFT code, with a search for lower electronic states, 8 runs (120 to 125 atoms): 232 to 916 s each on 16 vCPUs (AMD EPYC, AMD EPYC 9755, Intel Xeon).", "rev-vdW-DF2 single point in our DFT code, with a search for lower electronic states, 2 runs (120 to 125 atoms): 310 to 319 s each on 16 vCPUs (AMD EPYC, AMD EPYC 9755).", "RPBE single point in our DFT code, with a search for lower electronic states, 2 runs (120 to 125 atoms): 148 to 310 s each on 16 vCPUs (AMD EPYC).", "HSE06-D3(BJ) single point in our DFT code, with a search for lower electronic states, 2 runs (120 to 125 atoms): 27 to 43 s each on one H100.", "r²SCAN+rVV10 relaxation of a molecule in our DFT code, with the learned potential PET-MAD choosing the steps (5 atoms): 15 s on 8 vCPUs (AMD EPYC).", "r²SCAN+rVV10 single point of a molecule in our DFT code, with a search for lower electronic states (5 atoms): 22 s on 8 vCPUs (AMD EPYC).", "rev-vdW-DF2 single point of a molecule in our DFT code, with a search for lower electronic states (5 atoms): 11 s on 8 vCPUs (AMD EPYC).", "RPBE single point of a molecule in our DFT code, with a search for lower electronic states (5 atoms): 6 s on 8 vCPUs (AMD EPYC).", "HSE06-D3(BJ) single point of a molecule in our DFT code, with a search for lower electronic states (5 atoms): 13 s on 8 vCPUs (AMD EPYC).", "ωB97M-V single point of a molecule in our DFT code, with a search for lower electronic states (5 atoms): 35 s on 8 vCPUs (AMD EPYC)."]}